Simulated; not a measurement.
{"material": "amorphous SiO₂/largely crystalline HfO₂ with an oxide layer of 75% Ag and 25% Sr", "family": "dipole layers between amorphous silica and largely crystalline hafnia", "design": {"dopant": "Ag", "codopant": "Sr", "share": 25}, "added_cations_1e14_per_cm2": {"Ag": 5.44, "Sr": 1.81}, "method": "Learned potentials made this structure. NEP89 quenched the two films, and PET-MAD relaxed them, and then, with every mass set to 25 u, melted the middle of the stack at 5000 K, held it at 3200 K for 4.5 ps, cooled it to 1400 K in 9 ps and then to 100 K, and relaxed it. r²SCAN at 500 eV (PAW, Γ point, dipole correction) then relaxed it for up to 12 steps, towards 0.12 eV/Å. Atoms tagged 0 stayed where the potentials put them, and those tagged 2 moved as one body. The undoped stacks' and crystalline oxides' values were calculated beforehand in the DFT code, with the same PAW files. A threshold shift is the vacuum step of a blank, which is the same stack with a layer of HfO₂, less this stack's.", "check_against_measurements": "This method missed its check: for six elements, differences between mean shifts were 0.32 V off, where 0.25 was allowed and predicting no change gives 0.44. That supports a large change's direction, and not its size. The other quantities are unchecked. No measured shift was compared for Ag. Measured with Sr alone, in other stacks: the most negative of five caps of unknown dose (Kirsch et al., Applied Physics Letters, 2008), whose shifts were 0.25 to 0.6 V in size (Sivasubramani et al., VLSI Symposium 2007).", "limits": "There is no silicon channel, gate metal or fixed charge, and the layer was put at the interface by hand. The potentials have no explicit long-range electrostatics. PET-MAD's energies favour large dipoles more than r²SCAN's do, so it probably exaggerates differences between layers. The slab's free faces can set its gap. The melt's height is fixed by an assumed volume for each oxide, which the added thickness mostly repeats.", "note": "This is one small glass. Its step scatters from glass to glass by 0.6 to 1.2 V, depending on the layer, so only the mean of many is a prediction. A state's shares are as the DFT code divides it among the atoms, and another division would give other shares.", "zero_of_the_shifts": "The blank only adds HfO₂ to HfO₂, which should shift nothing, yet its vacuum step lies 0.26 ± 0.05 V from that of the stack with no layer, for an unknown cause. So the zero of these shifts is unsure by about that much, and those from the blank were mostly more negative than the measured ones.", "threshold_shift_of_all_cells_V": {"mean": -1.051, "standard_error": 0.075, "cells": 123, "mean_from_the_stack_with_no_layer": -0.787}, "r2SCAN": {"vacuum_step_hafnia_less_silica_eV": 0.015, "slab_gap_eV": 2.533, "highest_filled_state_shares": {"Si": 0.02, "O": 0.37, "Hf": 0.01, "Ag": 0.6, "Sr": 0.0}, "lowest_empty_state_shares": {"Si": 0.07, "O": 0.46, "Hf": 0.01, "Ag": 0.44, "Sr": 0.01}, "threshold_shift_V": -2.417, "largest_force_left_eV_per_angstrom": 0.087, "dopants": {"Ag": {"effective_coordination_number": 3.18, "oxygen_bond_angstrom": 2.312, "share_of_its_oxygens_on_Si": 0.82, "share_of_its_oxygens_on_Hf": 0.35}, "Sr": {"effective_coordination_number": 5.79, "oxygen_bond_angstrom": 2.593, "share_of_its_oxygens_on_Si": 0.45, "share_of_its_oxygens_on_Hf": 0.64}}, "Si_O_Si_bridges": 41, "oxygens_on_one_Si": 14, "O_O_bonds": 0}, "structure_from_the_learned_potentials": {"cell_angstrom": [10.5, 10.5, 29.0], "elements": "Si O O O O O Si Si Si O O Si O O O O Si O Si O O Si Si O O O Si O O Si O O Si Si O Si O Si O O Si Si Si O O O O O Si O O O O O O O O O Si O O O Si O Si O Si O O O Si O Hf Hf Hf O O O O O O O O O O O O Hf Hf Hf O O Hf Hf Hf O Hf Hf O Hf Hf O O O O O Hf O O O Hf Hf O Hf O O O Hf O Hf O O O O O O O O Hf O O O O O O Hf Hf Hf O Hf O O O O Ag Ag O O Ag O O Ag O Sr Ag Sr Ag", "tags": "1110001011101001010110000001010001111000110010010101001010110110100101012222112221122111111211222121212111221111211122122111122222122121222111221111111111111", "positions_angstrom": [[8.637, 6.088, 11.328], [8.949, 5.166, 9.996], [4.784, 0.666, 10.21], [1.648, 9.165, 5.761], [3.771, 7.743, 5.383], [7.476, 1.032, 6.024], [3.767, 0.89, 11.44], [8.667, 5.42, 8.437], [3.891, 0.557, 16.742], [3.075, 9.896, 11.542], [7.382, 9.499, 15.889], [5.131, 8.196, 6.17], [7.232, 6.896, 11.061], [7.151, 5.95, 8.317], [3.136, 3.356, 7.326], [5.09, 7.582, 14.868], [9.757, 3.975, 6.415], [1.414, 3.733, 14.699], [4.71, 3.02, 7.298], [5.15, 3.29, 14.451], [1.837, 4.105, 9.662], [0.182, 9.459, 6.377], [2.316, 7.725, 6.079], [6.136, 0.165, 8.046], [9.752, 8.157, 6.04], [8.655, 4.036, 7.603], [6.038, 0.501, 6.487], [8.606, 0.718, 12.312], [9.465, 2.635, 5.61], [1.708, 3.342, 11.171], [4.958, 1.707, 6.36], [1.26, 6.576, 5.66], [10.224, 6.617, 6.225], [3.882, 8.482, 11.42], [4.592, 1.276, 12.736], [5.24, 1.697, 14.166], [0.819, 6.217, 13.788], [5.891, 5.716, 7.328], [1.317, 1.88, 8.628], [0.708, 3.971, 7.132], [5.896, 1.295, 9.267], [1.839, 4.977, 13.766], [0.189, 0.71, 8.787], [9.818, 6.382, 7.796], [7.405, 8.683, 13.053], [0.458, 9.828, 7.953], [9.933, 0.17, 5.661], [7.351, 1.432, 10.032], [9.016, 1.282, 6.378], [2.739, 2.077, 11.126], [6.062, 6.858, 6.154], [10.019, 0.353, 10.201], [9.345, 1.273, 7.998], [4.539, 5.926, 8.22], [3.442, 7.64, 10.055], [2.402, 7.455, 7.69], [8.382, 5.167, 12.643], [9.585, 5.311, 5.487], [8.441, 0.4, 10.752], [2.224, 4.524, 12.213], [4.741, 8.423, 7.741], [3.533, 7.534, 12.673], [6.998, 8.424, 11.527], [5.104, 2.772, 8.843], [3.605, 7.251, 14.305], [5.697, 9.625, 5.664], [1.774, 3.389, 8.197], [0.289, 2.818, 11.603], [5.662, 4.224, 6.729], [3.253, 5.623, 14.426], [3.788, 7.325, 8.496], [5.443, 8.758, 11.29], [4.377, 4.532, 23.177], [7.877, 9.785, 23.195], [6.126, 1.868, 22.08], [7.877, 0.753, 21.803], [1.92, 9.69, 19.309], [0.952, 2.836, 17.767], [6.128, 8.49, 23.564], [4.378, 3.279, 21.592], [7.88, 8.534, 21.61], [2.282, 0.453, 16.833], [6.691, 1.067, 14.247], [6.124, 5.68, 23.61], [6.123, 0.434, 23.616], [4.3, 1.85, 17.689], [6.189, 1.968, 20.001], [0.503, 7.594, 15.286], [1.113, 7.969, 19.33], [5.857, 8.232, 16.595], [6.071, 7.221, 19.998], [4.377, 0.752, 21.795], [9.371, 6.369, 17.866], [1.059, 3.79, 19.478], [4.376, 9.786, 23.192], [0.876, 0.753, 21.796], [0.876, 4.534, 23.182], [7.794, 3.194, 19.361], [4.379, 8.532, 21.609], [4.434, 2.801, 19.449], [7.875, 4.532, 23.181], [0.467, 5.577, 18.944], [2.626, 0.436, 23.613], [7.159, 10.004, 18.626], [9.249, 1.058, 15.404], [3.137, 4.408, 18.967], [2.628, 7.122, 22.089], [9.623, 3.24, 23.556], [8.5, 4.669, 18.24], [9.703, 2.572, 19.913], [4.501, 6.037, 19.266], [8.252, 10.251, 14.156], [9.63, 8.493, 23.566], [7.61, 8.401, 19.529], [9.632, 6.054, 15.919], [9.99, 0.018, 18.154], [7.877, 6.008, 21.797], [9.626, 1.871, 22.084], [2.744, 7.003, 19.94], [9.628, 7.123, 22.09], [2.628, 5.681, 23.61], [9.848, 8.93, 14.527], [4.17, 1.083, 15.239], [9.522, 7.605, 19.771], [2.46, 2.03, 19.91], [2.628, 3.241, 23.548], [0.872, 3.28, 21.598], [9.628, 0.436, 23.617], [2.627, 1.869, 22.079], [7.876, 3.28, 21.595], [4.675, 9.702, 17.073], [9.626, 5.681, 23.61], [0.878, 6.005, 21.796], [2.446, 8.065, 15.056], [0.877, 8.531, 21.608], [8.329, 0.361, 17.201], [0.877, 9.787, 23.191], [6.127, 7.123, 22.089], [6.125, 3.238, 23.549], [1.253, 0.818, 18.446], [5.74, 4.38, 19.229], [7.617, 7.456, 17.72], [4.378, 6.005, 21.792], [2.627, 8.493, 23.562], [8.617, 2.989, 12.305], [1.405, 6.557, 11.141], [0.516, 7.754, 17.389], [7.86, 2.191, 17.644], [6.628, 4.412, 13.552], [7.858, 9.402, 10.522], [4.791, 6.762, 17.521], [10.246, 8.246, 9.63], [9.814, 7.164, 11.464], [9.667, 3.441, 16.147], [8.21, 6.899, 14.306], [3.387, 3.709, 16.164], [0.33, 1.759, 13.683]]}, "structure_after_r2SCAN": {"cell_angstrom": [10.5, 10.5, 29.0], "elements": "Si O O O O O Si Si Si O O Si O O O O Si O Si O O Si Si O O O Si O O Si O O Si Si O Si O Si O O Si Si Si O O O O O Si O O O O O O O O O Si O O O Si O Si O Si O O O Si O Hf Hf Hf O O O O O O O O O O O O Hf Hf Hf O O Hf Hf Hf O Hf Hf O Hf Hf O O O O O Hf O O O Hf Hf O Hf O O O Hf O Hf O O O O O O O O Hf O O O O O O Hf Hf Hf O Hf O O O O Ag Ag O O Ag O O Ag O Sr Ag Sr Ag", "tags": "1110001011101001010110000001010001111000110010010101001010110110100101012222112221122111111211222121212111221111211122122111122222122121222111221111111111111", "positions_angstrom": [[8.704, 6.085, 11.312], [8.98, 5.149, 9.983], [4.836, 0.635, 10.2], [1.648, 9.165, 5.761], [3.771, 7.743, 5.383], [7.476, 1.032, 6.024], [3.876, 0.91, 11.463], [8.667, 5.42, 8.437], [3.9, 0.561, 16.642], [3.184, 9.92, 11.627], [7.542, 9.4, 15.832], [5.131, 8.196, 6.17], [7.301, 6.886, 11.034], [7.151, 5.95, 8.317], [3.136, 3.356, 7.326], [5.229, 7.537, 14.818], [9.757, 3.975, 6.415], [1.534, 3.726, 14.692], [4.71, 3.02, 7.298], [5.334, 3.297, 14.503], [1.864, 4.095, 9.658], [0.182, 9.459, 6.377], [2.316, 7.725, 6.079], [6.136, 0.165, 8.046], [9.752, 8.157, 6.04], [8.655, 4.036, 7.603], [6.038, 0.501, 6.487], [8.585, 0.743, 12.289], [9.465, 2.635, 5.61], [1.802, 3.33, 11.168], [4.958, 1.707, 6.36], [1.26, 6.576, 5.66], [10.224, 6.617, 6.225], [3.958, 8.495, 11.428], [4.775, 1.371, 12.685], [5.34, 1.708, 14.179], [0.955, 6.202, 13.736], [5.891, 5.716, 7.328], [1.317, 1.88, 8.628], [0.708, 3.971, 7.132], [5.919, 1.303, 9.259], [1.964, 4.952, 13.747], [0.189, 0.71, 8.787], [9.818, 6.382, 7.796], [7.504, 8.672, 13.008], [0.458, 9.828, 7.953], [9.933, 0.17, 5.661], [7.381, 1.452, 9.995], [9.016, 1.282, 6.378], [2.848, 2.081, 11.098], [6.062, 6.858, 6.154], [10.034, 0.362, 10.202], [9.345, 1.273, 7.998], [4.539, 5.926, 8.22], [3.469, 7.694, 10.048], [2.402, 7.455, 7.69], [8.503, 5.17, 12.626], [9.585, 5.311, 5.487], [8.446, 0.411, 10.733], [2.338, 4.502, 12.195], [4.741, 8.423, 7.741], [3.626, 7.509, 12.654], [7.072, 8.417, 11.495], [5.104, 2.772, 8.843], [3.73, 7.216, 14.29], [5.697, 9.625, 5.664], [1.774, 3.389, 8.197], [0.408, 2.765, 11.634], [5.662, 4.224, 6.729], [3.386, 5.589, 14.387], [3.788, 7.325, 8.496], [5.516, 8.744, 11.267], [4.423, 4.559, 23.103], [7.923, 9.812, 23.121], [6.173, 1.895, 22.006], [7.923, 0.78, 21.728], [1.997, 9.695, 19.246], [0.995, 2.823, 17.706], [6.175, 8.518, 23.49], [4.424, 3.306, 21.518], [7.927, 8.561, 21.536], [2.299, 0.411, 16.767], [6.734, 0.974, 14.356], [6.171, 5.707, 23.535], [6.17, 0.461, 23.542], [4.324, 1.817, 17.63], [6.238, 1.978, 19.922], [0.603, 7.601, 15.237], [1.166, 7.983, 19.272], [5.948, 8.23, 16.561], [6.124, 7.221, 19.927], [4.423, 0.779, 21.721], [9.449, 6.363, 17.795], [1.106, 3.794, 19.405], [4.422, 9.814, 23.118], [0.923, 0.78, 21.722], [0.923, 4.561, 23.108], [7.837, 3.208, 19.285], [4.425, 8.559, 21.534], [4.484, 2.798, 19.387], [7.922, 4.559, 23.106], [0.551, 5.59, 18.862], [2.673, 0.464, 23.539], [7.141, 9.932, 18.485], [9.346, 1.024, 15.374], [3.196, 4.406, 18.878], [2.675, 7.149, 22.015], [9.67, 3.267, 23.481], [8.582, 4.649, 18.131], [9.747, 2.591, 19.844], [4.55, 6.045, 19.208], [8.359, 10.216, 14.129], [9.676, 8.52, 23.491], [7.664, 8.387, 19.461], [9.745, 6.055, 15.844], [10.012, 0.015, 18.172], [7.924, 6.035, 21.723], [9.672, 1.898, 22.01], [2.799, 7.012, 19.861], [9.674, 7.15, 22.016], [2.675, 5.708, 23.536], [10.0, 8.941, 14.42], [4.137, 1.162, 15.15], [9.575, 7.596, 19.698], [2.5, 2.039, 19.838], [2.674, 3.268, 23.474], [0.918, 3.307, 21.524], [9.674, 0.463, 23.543], [2.673, 1.896, 22.004], [7.922, 3.308, 21.521], [4.742, 9.722, 16.881], [9.673, 5.708, 23.536], [0.925, 6.032, 21.722], [2.57, 8.017, 15.049], [0.923, 8.558, 21.534], [8.385, 0.336, 17.16], [0.923, 9.814, 23.117], [6.174, 7.15, 22.014], [6.172, 3.266, 23.475], [1.301, 0.81, 18.398], [5.793, 4.379, 19.142], [7.682, 7.411, 17.671], [4.424, 6.032, 21.717], [2.673, 8.52, 23.488], [8.769, 2.99, 12.336], [1.494, 6.659, 11.333], [0.567, 7.79, 17.316], [7.918, 2.165, 17.595], [6.773, 4.416, 13.569], [7.892, 9.409, 10.472], [4.836, 6.778, 17.464], [10.406, 8.25, 9.652], [9.869, 7.176, 11.419], [9.7, 3.427, 16.11], [8.204, 6.892, 14.346], [3.513, 3.754, 16.174], [0.459, 1.73, 13.738]]}, "run_times": ["melt and quench of 2 cells with the learned potential PET-MAD, 64 runs (157 atoms): 2,708 to 5,599 s each on 4 vCPUs (AMD EPYC, Intel Xeon).", "r²SCAN relaxation, 125 runs (157 atoms): 108 to 845 s each on 16 vCPUs (AMD EPYC, Intel Xeon).", "HSE06 single point, 4 runs (157 atoms): 424 to 968 s each on 16 vCPUs (AMD EPYC, Intel Xeon)."]}